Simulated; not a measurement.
{"formula": "Ti3C2", "space_group": "C2/m", "property": "optical response and colour of a metal", "method": {"name": "r²SCAN", "program": "dft", "known_error": "In our tests on 21 metals, its reflectance near 633 nm missed the measured one by 4 percentage points in the median, but by 19 to 28 in copper, TiN and AuAl₂, and in an earlier test by 38 in VN."}, "notes": ["The spectrum is that of independent particles, without local fields or spin–orbit coupling. The free electrons' damping isn't calculated, but taken as 0.1 eV. The transitions between bands are smeared by 0.1 eV, and their lifetimes, which would smooth peaks and dips, are left out.", "A reflectance is a flat surface's at normal incidence, and the colour is that of its mirror reflection in daylight. They and ε are means over polarisations. The film is free-standing and has that mean ε, and the sunlight is AM1.5G. The sphere is far smaller than the wavelength, and a value for a range is a mean over photon energy. The dip is the lowest clear local minimum from 390 to 750 nm, and its place is only rough.", "The lowest plasmon is taken as the first energy at which ε₁ rises through zero with an ε₂ under 2, or under 5 if that zero is sharp. The strongest peak of energy loss can lie far higher. Over 8 eV ε₁ often grazes zero, so the plasmon can be many eV wide, and another zero could have counted. Its energy hasn't been tested against measurement."], "values": {"unscreened_plasma_energy_of_free_electrons_eV": 3.44, "least_unscreened_plasma_energy_over_polarisations_eV": 2.9, "polarisation_of_plasmon_and_onset": "in the direction in which the crystal conducts best", "lowest_plasmon_eV": 13.72, "interband_onset_eV": null, "reflectance_percent": {"450 nm": 41, "550 nm": 43, "633 nm": 46, "650 nm": 47}, "permittivity_at_633_nm": {"ε1": 3.3, "ε2": 16}, "dip_in_reflectance": {"wavelength_nm": 410, "reflectance_percent": 39}, "interband_ε2": {"0.5 eV": 22, "0.75 eV": 22, "1 eV": 24, "1.25 eV": 23, "1.5 eV": 22, "2 eV": 15, "3 eV": 12, "5 eV": 8.8}, "colour_CIELAB": {"L*": 72, "a*": 2, "b*": 3, "C*": 3}, "sunlight_absorbed_by_an_opaque_piece_percent": 51, "daylight_through_a_10_nm_film_percent": 32, "width_of_hyperbolic_range_eV": 0.0, "absorption_of_a_small_sphere_in_water_um2_per_um3": {"400 to 700 nm": 14, "700 to 1350 nm": 5.9}, "mean_interband_ε2_from_800_to_2500_nm": 23}, "structure": {"cell": {"a": 5.311, "b": 9.175, "c": 5.29, "beta": 109.83}, "sites": [["Ti", "4i", 0.2658, 0, 0.7571], ["Ti", "8j", 0.2473, 0.3401, 0.7666], ["C", "2a", 0, 0, 0], ["C", "2d", 0, 0.5, 0.5], ["C", "4g", 0, 0.3325, 0]], "relaxed_in": "r²SCAN", "starting_structure": "a calculated one from the Open Quantum Materials Database"}, "ground_state": {"method": "r²SCAN", "program": "dft", "energy_above_hull_meV_per_atom": 0, "magnetic_order": "none"}, "notes_on_the_results": {"notes": ["The free electrons' plasma energy is 3.44 eV (3.7 at 10° from a, 3.6 along b and 2.9 nearly perpendicular to the ab plane). The plasmon is given for light polarised in the direction in which the crystal conducts best. That polarisation's ε₁ first rises through zero at 0.65 eV, but with an ε₂ of 25 that is too damped to count as a plasmon. The lowest zero that is sharp, or has little loss, is the plasmon at 13.72 eV.", "Up to 8 eV, the mean ε₂ of the transitions between bands has a local peak of 11 at 5.5 eV. For light polarised in the direction in which the crystal conducts best, the ε₂ of the transitions between bands is already over 1 at 0.3 eV, the lowest energy that is looked at, so no onset is given. A clear window, in which it stays under 1 just above the plasmon, is looked for only where the plasmon lies under 5 eV.", "At 633 nm, depending on the polarisation, the reflectance runs from 42 to 51%, a contrast of 8 points by the unrounded values.", "The absorption of a small sphere of it in water has no strong, clear peak between 0.5 and 5 eV, but rises to 46 μm² per μm³ by 5 eV. The sphere's plasmon needs ε₁ near −3.5 and a small ε₂.", "From 4.13 eV to 4.76 eV, ε₁ is negative for one polarisation and positive for another, and that is the widest of several such stretches. But to count as hyperbolic it has to be larger in size than ε₂ in both, and no such range is 0.05 eV wide. Within that stretch it comes nearest at 4.44 eV, where ε is −1.1 + 11i along b and 1.4 + 9.6i along c."]}, "run_times": {"this_property": ["r²SCAN single point with independent-particle optics (10 atoms, 8×8×8 k-mesh, 70 empty bands): 5.5 min on 16 vCPUs (AMD EPYC)."]}}